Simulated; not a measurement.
{"formula": "TlDySe2", "space_group": "R-3m", "property": "large polarons", "method": {"name": "r²SCAN+rVV10, by Fröhlich's model and Feynman's solution of it, from the band masses, the Born charges and the vibrations at Γ, with the response to a field in r²SCAN", "program": "our DFT code", "known_error": "In our tests on six simple semiconductors and halides, the electrons' coupling lay within 20% of the value that follows from measurements in five (listed by Devreese, arXiv:cond-mat/0004497) and was half of it in CuCl (whose measured phonon we took from memory), and holes, edges of d or f bands and compounds of Pb, Bi or Po weren't tested; none of those tests used our PAW files with 4f in the core."}, "notes": ["Spin–orbit coupling is left out. Where an edge is made of the levels of Tl or Se, other than s levels, it can change that carrier's mass severalfold, and the other values change with the mass.", "With 4f held in the core, the band edges are those of the other electrons, and the real crystal may have a 4f level between them.", "Masses are in electron masses, at the polar phonons' energy from each band edge, and α is the Fröhlich coupling. The model leaves out short-range forces, which can trap a carrier whatever its α.", "Here k is in the reciprocal vectors of the cell that is given.", "The remaining notes are on the crystal's structure and ground state.", "Dy is calculated as trivalent, with its 4f electrons held in the core, so their moment and levels are left out. Its PAW file is pslibrary's, regenerated with an added f projector that was set by agreement with VASP.", "The gap in r²SCAN+rVV10 is typically 20 to 30% too narrow, by our tests.", "The ground state's values with spin–orbit coupling are our DFT code's without it, plus the changes that VASP finds in r²SCAN, since our DFT code can't add it with our PAW files that hold 4f electrons in the core."], "caution": "Some of these results are doubtful; see the notes after them.", "values": {"electron_frohlich_coupling": 1.93, "electron_polaron_binding_meV": 39, "electron_polaron_mass_m_e": 0.92, "hole_frohlich_coupling": 1.22, "hole_polaron_binding_meV": 25, "hole_polaron_mass_m_e": 0.33, "mean_longitudinal_polar_phonon_meV": 20}, "structure": {"cell": {"a": 4.127, "c": 23.085}, "sites": [["Tl", "3a", 0, 0, 0], ["Dy", "3b", 0, 0, 0.5], ["Se", "6c", 0, 0, 0.2353]], "relaxed_in": "r²SCAN+rVV10", "starting_structure": "a calculated one from the Materials Project"}, "ground_state": {"method": "r²SCAN+rVV10", "program": "our DFT code", "energy_above_hull_meV_per_atom": 0, "magnetic_order_without_4f_moments": "none"}, "notes_on_the_results": {"notes": ["ε∞ is 7.47 and ε₀ is 21.0, and 1/ε∞ − 1/ε₀, as a mean over directions, is 0.0859. The longitudinal polar modes that screen most lie between 10 and 25 meV.", "Electrons, at a point near k = (0, 0.43, 1.08): the conductivity mass is 0.59, and α uses ⟨√m⟩² = 0.70. Summed over the polar modes, α is 1.93, and with a mean phonon of 20 meV the length √(ħ/2mω) is 16.7 Å. The polaron is bound by 38.8 meV, and its mass is 0.92. With the band's anisotropy, the coupling is taken to add to the polaron's mass as α = 2.32 would in a round band. By direction and band, the masses run from about 0.29 to 1.7 or more, so one mass stands for them only roughly. At 0.25 Å⁻¹ from this edge the band is still within 0.05 eV of it, where even the heaviest fitted mass would put it 0.14 eV away. So the band is flatter along that way than the model takes it to be, or has another valley there, and these carriers' values are rough.", "Holes, at the zone-boundary point k = (0, 0, 1.5): the conductivity mass is 0.26, and α uses ⟨√m⟩² = 0.28. Summed over the polar modes, α is 1.22, and with a mean phonon of 20 meV the length √(ħ/2mω) is 26.0 Å. The polaron is bound by 24.6 meV, and its mass is 0.33. With the band's anisotropy, the coupling is taken to add to the polaron's mass as α = 1.36 would in a round band.", "With so narrow a calculated gap, ε∞ and a light band's mass can be far off, and the polarons' values with them."]}, "run_times": {"this_property": ["Our DFT code, r²SCAN+rVV10 finite-difference Γ-point phonons with their ground state (4 atoms, 196 k-points): 63 s on 16 vCPUs (AMD EPYC).", "Our DFT code, r²SCAN DFPT permittivity and Born charges with their ground state (4 atoms, 196 k-points, 256-point k-mesh for the field's response in a reduced basis, 2,376-point k-mesh for the sum of the electric susceptibility): 4.0 min on 4 vCPUs (AMD EPYC).", "Our DFT code, r²SCAN+rVV10 single point with band energies, 3 runs (4 atoms, 100 k-points): from 4 s (bands at 1 k-point) to 12 s (bands at 197 k-points) on 4 vCPUs (AMD EPYC), summing to 24 s.", "Together these used 35 vCPU-minutes."]}}